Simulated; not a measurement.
{"formula": "HfZrSi2", "space_group": "Pmn2_1", "property": "Bader charges", "method": {"name": "r²SCAN, with Bader's analysis of the density", "program": "our DFT code", "known_error": "In our tests on over 100 crystals, our DFT code's and VASP's mean charges of an element differed by 0.01 e in the median, and by about 0.3 e at most, in perchlorates, where our DFT code's match a calculation with all the electrons."}, "notes": ["A Bader charge is not an oxidation state: in a salt it's usually smaller, and in an alloy it also counts how the atoms share the space.", "Our own script averages the atoms' charges, and gives any maximum of the density on a bond between two like atoms of a non-metal or metalloid to those atoms.", "Electrons between the atoms, as in an electride, count as an atom's unless the density has a maximum there.", "The values leave out spin–orbit coupling."], "values": {"mean_charges_e": {"Hf": 1.36, "Zr": 1.34, "Si": -1.35}, "mean_basin_volumes_Å3": {"Hf": 14.8, "Zr": 14.8, "Si": 19.8}}, "structure": {"cell": {"a": 3.78, "b": 6.941, "c": 5.272}, "sites": [["Hf", "2a", 0, 0.0742, 0], ["Zr", "2a", 0, 0.5751, 0.2495], ["Si", "2a", 0, 0.2045, 0.5131], ["Si", "2a", 0, 0.7095, 0.7366]], "relaxed_in": "r²SCAN", "starting_structure": "a calculated one from the Open Quantum Materials Database"}, "ground_state": {"method": "r²SCAN", "program": "our DFT code", "energy_above_hull_meV_per_atom": 1, "magnetic_order": "none"}, "run_times": {"this_property": ["Our DFT code, r²SCAN single point with Bader charges (8 atoms, 630 k-points): 70 s on 4 vCPUs (Intel Xeon)."]}}